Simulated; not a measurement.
{"series": "on α-cristobalite SiO₂(101) with 4.9 single silanols per nm²: first AlMe₂Cl monomer binds at O–H and loses Me as CH₄; and in this step the radical OH replaces the grafted group's L, which leaves as a radical", "what_changes": "which ligand L reacts", "about": "These values are gathered from the members' own records, and the series may have further members that aren't given here. A pair of members is compared in the methods that have both. The methods disagree on it if two put it in opposite orders, each by more than any stated margin, and it's otherwise too close to tell if one is within that margin. Signs are counted likewise. A percentage is null where the mean size is within the margin. Agreement between methods doesn't show that they're right.", "quantities": [{"quantity": "the largest rise on the whole way from the reactants to the products, any desorption included, in eV", "methods_and_checks": [{"for": ["Cl"], "about": "Plane-wave PAW DFT on slabs in the DFT code, with no zero-point terms. A learned potential proposed the structures, r²SCAN+rVV10 converged them, and any other method is a single point on those. This sort of step hasn't been checked against measurements. Where 17 of our saddles' energies from the gas were set against experiments, mostly for small molecules on silicon and metals, r²SCAN+rVV10 was off by 0.38 eV on average (70% of their mean size), and too low in 16. On the same structures the error was 0.30 eV (55%) in rev-vdW-DF2, 0.28 eV (51%) in RPBE. RPBE has no dispersion term, so can put a state that dispersion binds, as it does a large adsorbed molecule, far too high. The methods' agreement is therefore also counted without it."}, {"for": ["Me"], "about": "Plane-wave PAW DFT on slabs in the DFT code, with no zero-point terms. A learned potential proposed the structures, r²SCAN+rVV10 converged them, and any other method is a single point on those. This sort of step hasn't been checked against measurements. Where 17 of our saddles' energies from the gas were set against experiments, mostly for small molecules on silicon and metals, r²SCAN+rVV10 was off by 0.38 eV on average (70% of their mean size), and too low in 16. On the same structures the error was 0.30 eV (55%) in rev-vdW-DF2, 0.28 eV (51%) in RPBE. RPBE has no dispersion term, so can put a state that dispersion binds, as it does a large adsorbed molecule, far too high. The methods' agreement is therefore also counted without it. A value “on a cluster” is a hybrid's on the slab, corrected to the named method on a cluster that is cut from it, and so isn't independent of that hybrid's."}], "members": [{"member": "Cl", "note": "No saddle was found. Its radical was aimed by rule.", "r²SCAN+rVV10": 0.55, "HSE06-D3(BJ)": 0.42, "rev-vdW-DF2": 0.58, "RPBE": 0.19, "ωB97M-V": 0.36}, {"member": "Me", "note": "Its own record lists a doubt. Its saddle is very loose, or another motion's.", "r²SCAN+rVV10": 0.16, "CCSD(T) on a cluster": 0.25, "HSE06-D3(BJ)": 0.23, "rev-vdW-DF2": 0.15, "RPBE": 0.32, "ωB97M-V": 0.19}], "agreement": {"margin": 0.03, "all methods but RPBE and CCSD(T) on a cluster": {"on_each_member's_sign": {"agree": 2, "disagree": 0}, "on_each_pair's_order": {"agree": 1, "disagree": 0}}, "all methods": {"on_each_member's_sign": {"agree": 2, "disagree": 0}, "on_each_pair's_order": {"agree": 0, "disagree": 1}}, "HSE06-D3(BJ) against r²SCAN+rVV10": {"on_each_member's_sign": {"agree": 2, "disagree": 0}, "on_each_pair's_order": {"agree": 1, "disagree": 0}, "mean_difference": -0.03, "mean_absolute_difference_as_percent_of_the_mean_size": 28.2, "mean_absolute_difference_in_changes_between_members_as_percent_of_their_mean_size": 51.3}, "rev-vdW-DF2 against r²SCAN+rVV10": {"on_each_member's_sign": {"agree": 2, "disagree": 0}, "on_each_pair's_order": {"agree": 1, "disagree": 0}, "mean_difference": 0.01, "mean_absolute_difference_as_percent_of_the_mean_size": 5.6, "mean_absolute_difference_in_changes_between_members_as_percent_of_their_mean_size": 10.3}, "ωB97M-V against r²SCAN+rVV10": {"on_each_member's_sign": {"agree": 2, "disagree": 0}, "on_each_pair's_order": {"agree": 1, "disagree": 0}, "mean_difference": -0.08, "mean_absolute_difference_as_percent_of_the_mean_size": 31.0, "mean_absolute_difference_in_changes_between_members_as_percent_of_their_mean_size": 56.4}, "RPBE against r²SCAN+rVV10": {"on_each_member's_sign": {"agree": 2, "disagree": 0}, "on_each_pair's_order": {"agree": 0, "disagree": 1}, "mean_difference": -0.1, "mean_absolute_difference_as_percent_of_the_mean_size": 73.2, "mean_absolute_difference_in_changes_between_members_as_percent_of_their_mean_size": 133.3}}}, {"quantity": "the reaction energy, in eV", "methods_and_checks": [{"for": ["Cl"], "about": "Plane-wave PAW DFT on slabs in the DFT code, with no zero-point terms. A learned potential proposed the structures, r²SCAN+rVV10 converged them, and any other method is a single point on those. This sort of step hasn't been checked against measurements. Where 17 of our saddles' energies from the gas were set against experiments, mostly for small molecules on silicon and metals, r²SCAN+rVV10 was off by 0.38 eV on average (70% of their mean size), and too low in 16. On the same structures the error was 0.30 eV (55%) in rev-vdW-DF2, 0.28 eV (51%) in RPBE. RPBE has no dispersion term, so can put a state that dispersion binds, as it does a large adsorbed molecule, far too high. The methods' agreement is therefore also counted without it."}, {"for": ["Me"], "about": "Plane-wave PAW DFT on slabs in the DFT code, with no zero-point terms. A learned potential proposed the structures, r²SCAN+rVV10 converged them, and any other method is a single point on those. This sort of step hasn't been checked against measurements. Where 17 of our saddles' energies from the gas were set against experiments, mostly for small molecules on silicon and metals, r²SCAN+rVV10 was off by 0.38 eV on average (70% of their mean size), and too low in 16. On the same structures the error was 0.30 eV (55%) in rev-vdW-DF2, 0.28 eV (51%) in RPBE. RPBE has no dispersion term, so can put a state that dispersion binds, as it does a large adsorbed molecule, far too high. The methods' agreement is therefore also counted without it. A value “on a cluster” is a hybrid's on the slab, corrected to the named method on a cluster that is cut from it, and so isn't independent of that hybrid's."}], "members": [{"member": "Cl", "note": "Its radical was aimed by rule.", "r²SCAN+rVV10": -0.51, "HSE06-D3(BJ)": -0.48, "rev-vdW-DF2": -0.68, "RPBE": -0.58, "ωB97M-V": -0.57}, {"member": "Me", "note": "Its own record lists a doubt.", "r²SCAN+rVV10": -2.21, "HSE06-D3(BJ)": -2.01, "rev-vdW-DF2": -2.13, "RPBE": -2.02, "ωB97M-V": -2.06}], "agreement": {"margin": 0.03, "all methods but RPBE": {"on_each_member's_sign": {"agree": 2, "disagree": 0}, "on_each_pair's_order": {"agree": 1, "disagree": 0}}, "all methods": {"on_each_member's_sign": {"agree": 2, "disagree": 0}, "on_each_pair's_order": {"agree": 1, "disagree": 0}}, "HSE06-D3(BJ) against r²SCAN+rVV10": {"on_each_member's_sign": {"agree": 2, "disagree": 0}, "on_each_pair's_order": {"agree": 1, "disagree": 0}, "mean_difference": 0.115, "mean_absolute_difference_as_percent_of_the_mean_size": 8.5, "mean_absolute_difference_in_changes_between_members_as_percent_of_their_mean_size": 10.0}, "rev-vdW-DF2 against r²SCAN+rVV10": {"on_each_member's_sign": {"agree": 2, "disagree": 0}, "on_each_pair's_order": {"agree": 1, "disagree": 0}, "mean_difference": -0.045, "mean_absolute_difference_as_percent_of_the_mean_size": 9.2, "mean_absolute_difference_in_changes_between_members_as_percent_of_their_mean_size": 14.7}, "ωB97M-V against r²SCAN+rVV10": {"on_each_member's_sign": {"agree": 2, "disagree": 0}, "on_each_pair's_order": {"agree": 1, "disagree": 0}, "mean_difference": 0.045, "mean_absolute_difference_as_percent_of_the_mean_size": 7.7, "mean_absolute_difference_in_changes_between_members_as_percent_of_their_mean_size": 12.4}, "RPBE against r²SCAN+rVV10": {"on_each_member's_sign": {"agree": 2, "disagree": 0}, "on_each_pair's_order": {"agree": 1, "disagree": 0}, "mean_difference": 0.06, "mean_absolute_difference_as_percent_of_the_mean_size": 9.6, "mean_absolute_difference_in_changes_between_members_as_percent_of_their_mean_size": 15.3}}}]}